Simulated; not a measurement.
{"formula": "InU3O10", "space_group": "P-1", "property": "electric field gradients and quadrupole couplings", "method": {"name": "r²SCAN+U (U = 1 eV on uranium)", "program": "dft", "known_error": "In our tests on 74 crystals, none a known magnet or with a U, 83 quadrupole couplings lay typically 10% from the measured ones, but small ones can be far off, and in four salts with nearly degenerate d orbitals Fe's Mössbauer splittings were mostly 1.6 to 3 times too large."}, "notes": ["The gradients are for atoms at rest. Vzz is the tensor's principal value of largest size. A coupling is the size of eQVzz/h, for the isotope's tabulated quadrupole moment Q (Stone, IAEA, INDC(NDS)-0833, 2021). A site's number counts its element's sites in the structure's order.", "Spin–orbit coupling is left out, which can move the gradients at and beside In and U. In our tests it moved some heavy elements' by next to nothing, and Bi's in Bi₂Se₃ by over half.", "The gradients are those of the magnetic state, whose order, uneven filling of the orbitals or slight distortion can give a site a gradient or an asymmetry that the structure's symmetry forbids. Where it makes a site's atoms differ, the largest is given. An NQR line leaves out the hyperfine field of that order, which would split it.", "The remaining notes are on the crystal's structure and ground state.", "The ground state's moments on uranium are the spins alone, without the orbital moments that spin–orbit coupling brings. The real moments on uranium, and their order, may be quite different, or they may vanish.", "In our tests on UO₂, CeO₂ and CeF₃, the gap in r²SCAN+U was about 1 to 3 eV too narrow (against the measured gaps in Chen and Kaltsoyannis, J. Phys. Chem. C 126, 11426, 2022; Lukens et al., Chemical Science, 2023; and Itoh et al., Journal of Luminescence, 2009).", "With spin–orbit coupling a gap in r²SCAN+U is usually too narrow, so it needn't be nearer the real one than the gap without.", "r²SCAN+U can choose the wrong magnetic order, or give one to a crystal that really has none."], "caution": "Some of these results are doubtful; see the notes after them.", "structure": {"cell": {"a": 5.646, "b": 5.654, "c": 7.712, "alpha": 70.74, "beta": 70.46, "gamma": 72.93}, "sites": [["In", "1a", 0, 0, 0], ["U", "1b", 0, 0, 0.5], ["U", "2i", 0.4693, 0.5419, 0.2381], ["O", "2i", 0.1085, 0.8962, 0.2509], ["O", "2i", 0.2378, 0.3208, 0.3537], ["O", "2i", 0.3024, 0.2393, 0.8621], ["O", "2i", 0.3089, 0.6813, 0.9599], ["O", "2i", 0.3171, 0.7041, 0.5399]], "relaxed_in": "r²SCAN+U (U = 1 eV on uranium)", "starting_structure": "a guess, made by putting other elements into another crystal's structure, and relaxing or resizing it with learned potentials"}, "values": {"sites": {"In": {"Vzz_1e21_V_per_m2": 14.5, "asymmetry": 0.78, "Vzz_axis": "towards a neighbouring O", "isotope": "115In", "quadrupole_coupling_size_MHz": 271, "highest_NQR_line_MHz": 42.9}, "U1": {"Vzz_1e21_V_per_m2": null}, "U2": {"Vzz_1e21_V_per_m2": null}, "O1": {"Vzz_1e21_V_per_m2": 3.37, "asymmetry": 0.87, "isotope": "17O", "quadrupole_coupling_size_MHz": 2.09, "highest_NQR_line_MHz": 0.565}, "O2": {"Vzz_1e21_V_per_m2": 3.88, "asymmetry": 0.07, "isotope": "17O", "quadrupole_coupling_size_MHz": 2.4, "highest_NQR_line_MHz": 0.719}, "O3": {"Vzz_1e21_V_per_m2": 4.9, "asymmetry": 0.03, "isotope": "17O", "quadrupole_coupling_size_MHz": 3.03, "highest_NQR_line_MHz": 0.91}, "O4": {"Vzz_1e21_V_per_m2": -4.84, "asymmetry": 0.77, "isotope": "17O", "quadrupole_coupling_size_MHz": 2.99, "highest_NQR_line_MHz": 0.823}, "O5": {"Vzz_1e21_V_per_m2": -2.8, "asymmetry": 0.25, "isotope": "17O", "quadrupole_coupling_size_MHz": 1.73, "highest_NQR_line_MHz": 0.514}}}, "ground_state": {"method": "r²SCAN+U", "program": "dft", "energy_above_hull_meV_per_atom": 0, "magnetic_order": "antiferromagnetic", "kind_of_order_is_decided_in_this_method": false}, "notes_on_the_results": {"notes": ["In 10²¹ V/m², Vzz comes out as −56.4 (asymmetry 0.46) at U1 and +43.0 (asymmetry 0.10) at U2. That isn't given as a value, since the f shell may be partly filled, and this calculation can't be relied on for which of its orbitals are filled.", "By Löwdin's projections, In's p orbital along the axis of Vzz holds 0.37 electrons, and the two across it 0.38 each on average. These counts move charge from anions to cations, so they compare only between sites with like neighbours, and to about 0.03 electron. In our tests an imbalance of under 0.2 electron followed the gradient poorly.", "Where the asymmetry is near 1, Vzz's sign and axis say little.", "The remaining notes are on the crystal's structure and ground state.", "The magnetic order is undecided, since the lowest states are too close to rank with confidence.", "The electrons with a U may settle in several states, and this is the lowest that a search found in this cell."]}, "run_times": {"this_property": ["r²SCAN+U single point with electric field gradients (28 atoms, 96 k-points, spin-polarised): 1.7 min on 16 vCPUs (AMD EPYC).", "r²SCAN+U single point (28 atoms, 96 k-points, spin-polarised): 2.4 min on 16 vCPUs (Intel Xeon).", "Together these used 66 vCPU-minutes."]}}